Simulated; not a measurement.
{"formula": "Si3N4", "space_group": "P31c", "property": "a dopant's or impurity's charge states, levels and formation energy", "of": {"defect": "Br on N's site", "site": ["N", "6c", 0.0034, 0.6852, 0.0387]}, "series": ["Guests on N's site in Si3N4 (P31c)", "Br on N's site in different crystals"], "results": {"r²SCAN": {"method": {"name": "r²SCAN supercell at one k-point, searched from several starting structures in PBEsol, corrected for its size, and set against HSE06's band edges, with the energies of the states that are stable or nearly so from a larger supercell of 168 atoms", "program": "VASP 6.6.1 for the supercells and the alignment of the band edges, and our DFT code for the host's permittivities, gap in HSE06 and competing phases, with our own scripts for the search, the relaxations and the size correction", "known_error": "As it's run here, against 16 measured levels of s and p elements on a site (12 in Si or Ge), this method was 0.09 eV off on average, or 7% of the gap (34% at worst), where guessing mid-gap is 31% off. That passed our mark. It gave no value for 2 more. The tests of the method as it's run here weren't blind: the calculation, and our rules for which values count, were refined after results on those cases had been seen, though nothing was fitted to them. Formation energies were checked only for 8 interstitial 3d metals in Si, and were 0.43 eV (16%) from measured ones on average, and mostly too low.", "formation_energies": "They are VASP's, all lowered by 0.15 eV, which is our DFT code's difference from it on single points at a charge of 0, each with its own elements. That is because VASP's PAW files here are lighter."}, "values": {"host_band_gap_in_HSE06_eV": 6.13, "stable_charges": [2, 0, -1, -2, -3], "transition_levels": [{"charges": "+2/0", "above_valence_band_eV": 3.02, "below_conduction_band_eV": 3.12}, {"charges": "0/-1", "above_valence_band_eV": 3.63, "below_conduction_band_eV": 2.5}, {"charges": "-1/-2", "above_valence_band_eV": 3.99, "below_conduction_band_eV": 2.14}, {"charges": "-2/-3", "above_valence_band_eV": 5.86, "below_conduction_band_eV": 0.28}], "formation_energy_with_fermi_level_at_valence_band_top_eV": {"+2": 0.76, "+1": 4.31, "0": 6.79, "-1": 10.42, "-2": 14.41, "-3": 20.27, "-4": 26.42}, "formation_energy_with_fermi_level_in_mid_gap_eV": 6.79, "growth_for_these_energies": {"favours_the_defect": "most", "chemical_potentials_from_elements_at_0_K_eV": {"Br": -1.15, "N": -2.23}, "in_equilibrium_with": ["elemental Si", "solid SiBr₄ from the Materials Project"]}, "unpaired_electrons": {"+2": 0, "0": 0, "-1": 1, "-2": 0, "-3": 1}, "capture_of_a_carrier": {"charge_before": -1, "captures": "hole", "zero_phonon_line_eV": 3.63, "relaxation_energy_eV": 1.01, "mean_phonon_energy_meV": 68, "huang_rhys_factor": null, "classical_barrier_to_nonradiative_capture_eV": 1.71, "emission_peak_if_radiative_eV": 2.62, "emission_width_at_300_K_eV": 0.66}, "further_charges_may_be_stable": true}, "bader_charges": {"method": "Bader's partition of r²SCAN's density in our DFT code, on VASP's structures and spins, in units of e. They are usually much smaller than formal charges.", "by_the_cell's_charge": {"+2": {"guest": -0.8, "atom_that_it_replaces": -2.41, "nearest_neighbours": [{"element": "Si", "count": 3, "mean_charge": 3.15, "in_the_perfect_crystal": 3.21}]}, "0": {"guest": -0.72, "atom_that_it_replaces": -2.41, "nearest_neighbours": [{"element": "Si", "count": 2, "mean_charge": 2.81, "in_the_perfect_crystal": 3.21}, {"element": "N", "count": 4, "mean_charge": -2.4, "in_the_perfect_crystal": -2.41}]}, "−1": {"guest": -0.69, "atom_that_it_replaces": -2.41, "nearest_neighbours": [{"element": "Si", "count": 3, "mean_charge": 2.69, "in_the_perfect_crystal": 3.21}, {"element": "N", "count": 3, "mean_charge": -2.4, "in_the_perfect_crystal": -2.41}]}, "−2": {"guest": -0.72, "atom_that_it_replaces": -2.41, "nearest_neighbours": [{"element": "Si", "count": 4, "mean_charge": 2.71, "in_the_perfect_crystal": 3.21}, {"element": "N", "count": 7, "mean_charge": -2.4, "in_the_perfect_crystal": -2.41}]}, "−3": {"guest": -0.7, "atom_that_it_replaces": -2.41, "nearest_neighbours": [{"element": "Si", "count": 3, "mean_charge": 2.33, "in_the_perfect_crystal": 3.21}, {"element": "N", "count": 8, "mean_charge": -2.41, "in_the_perfect_crystal": -2.41}]}}}, "second_code": {"method": "Our DFT code repeated the stable states in r²SCAN as single points on VASP's structures and spins, with its own PAW files and its own energies of the elements. It then searched each for a lower electronic state, with the spin free and the atoms held. The structures, the band edges, any change in a larger supercell and any hydrogen-like estimate are taken from the first calculation, so those aren't checked.", "levels_above_valence_band": {"(+2/0)": {"VASP_eV": 3.02, "dft_eV": 3.03, "difference_as_percent_of_the_gap": 0.2}, "(0/−1)": {"VASP_eV": 3.63, "dft_eV": 3.64, "difference_as_percent_of_the_gap": 0.2}, "(−1/−2)": {"VASP_eV": 3.99, "dft_eV": 3.97, "difference_as_percent_of_the_gap": -0.2}, "(−2/−3)": {"VASP_eV": 5.86, "dft_eV": 5.83, "difference_as_percent_of_the_gap": -0.4}}, "formation_energy_from_the_elements_in_mid_gap": {"VASP_eV": 8.03, "dft_eV": 7.88, "difference_as_percent": -1.9}, "search_by_charge": {"+2": "It found no state more than 0.05 eV lower.", "0": "It found no state more than 0.05 eV lower.", "−1": "It found no state more than 0.05 eV lower.", "−2": "It found no state more than 0.05 eV lower.", "−3": "It found no state more than 0.05 eV lower."}}, "g0w0": {"method": "Our DFT code ran G₀W₀ from r²SCAN, without spin–orbit coupling, on the host's own cell, with a k-mesh of 3×2×2, and on the defect's closed shells, with the supercell's 84 sites and one k-point. A closed shell's quasiparticle gives the level with the atoms held, and our own code corrects that for the cell's size, taking its charge as a point. VASP's energy of the relaxation that follows is added where an electron leaves, and subtracted where one arrives. A level that takes several electrons at once is the mean of its steps. These levels weren't converged in the cell's size or checked against measurements, and a d or f level can depend strongly on the functional from which G₀W₀ starts.", "host's_gap_eV": 6.94, "levels": {"(+2/0)": {"r²SCAN's_level_as_percent_of_HSE06's_gap": 49, "G₀W₀'s_level_above_its_valence_band_eV": 3.26, "as_percent_of_its_gap": 47, "steps": [{"from_charge": 2, "to_charge": 1, "G₀W₀'s_level_with_the_atoms_held_eV": 5.26, "r²SCAN's_relaxation_energy_eV": 1.36, "change_in_a_larger_supercell_eV": 0.04}, {"from_charge": 0, "to_charge": 1, "G₀W₀'s_level_with_the_atoms_held_eV": 0.91, "r²SCAN's_relaxation_energy_eV": 1.66, "change_in_a_larger_supercell_eV": 0.01}]}, "(0/−1)": {"r²SCAN's_level_as_percent_of_HSE06's_gap": 59, "G₀W₀'s_level_above_its_valence_band_eV": 4.01, "as_percent_of_its_gap": 58, "steps": [{"from_charge": 0, "to_charge": -1, "G₀W₀'s_level_with_the_atoms_held_eV": 5.65, "r²SCAN's_relaxation_energy_eV": 1.63, "change_in_a_larger_supercell_eV": -0.01}]}, "(−1/−2)": {"r²SCAN's_level_as_percent_of_HSE06's_gap": 65, "G₀W₀'s_level_above_its_valence_band_eV": 4.14, "as_percent_of_its_gap": 60, "steps": [{"from_charge": -2, "to_charge": -1, "G₀W₀'s_level_with_the_atoms_held_eV": 3.12, "r²SCAN's_relaxation_energy_eV": 0.98, "change_in_a_larger_supercell_eV": 0.04}]}, "(−2/−3)": {"r²SCAN's_level_as_percent_of_HSE06's_gap": 95, "G₀W₀'s_level_above_its_valence_band_eV": 6.34, "as_percent_of_its_gap": 91, "steps": [{"from_charge": -2, "to_charge": -3, "G₀W₀'s_level_with_the_atoms_held_eV": 7.23, "r²SCAN's_relaxation_energy_eV": 0.78, "change_in_a_larger_supercell_eV": -0.11}]}}}}, "HSE06": {"method": {"name": "HSE06 supercell at one k-point, with the atoms relaxed from where r²SCAN left them after a search in PBEsol, and corrected for its size, with r²SCAN's changes of energy in a larger supercell of 168 atoms", "program": "Our DFT code, after the semilocal runs in VASP 6.6.1, with our own scripts for the search, the relaxations and the size correction", "known_error": "As it's run here, against 18 measured levels of s and p elements on a site (13 in Si or Ge), this method was 0.08 eV off on average, or 9% of the gap (36% at worst), and mostly too high, where guessing mid-gap is 32% off. That passed our mark. The tests of the method as it's run here weren't blind: the calculation, and our rules for which values count, were refined after results on those cases had been seen, though nothing was fitted to them."}, "values": {"host_band_gap_eV": 6.13, "stable_charges": [2, 0, -1, -2, -3, -4], "further_charges_may_be_stable": true, "transition_levels": [{"charges": "+2/0", "above_valence_band_eV": 2.98, "below_conduction_band_eV": 3.15}, {"charges": "0/-1", "above_valence_band_eV": 3.67, "below_conduction_band_eV": 2.46}, {"charges": "-1/-2", "above_valence_band_eV": 3.82, "below_conduction_band_eV": 2.31}, {"charges": "-2/-3", "above_valence_band_eV": 5.8, "below_conduction_band_eV": 0.34}, {"charges": "-3/-4", "above_valence_band_eV": 6.0, "below_conduction_band_eV": 0.13}], "capture_of_a_carrier": {"charge_before": -1, "captures": "hole", "zero_phonon_line_eV": 3.67, "relaxation_energy_eV": 1.12, "mean_phonon_energy_meV": 65, "huang_rhys_factor": 17.3, "classical_barrier_to_nonradiative_capture_eV": 1.45, "emission_peak_if_radiative_eV": 2.55, "emission_width_at_300_K_eV": 0.69}}}, "DD-RSH-CAM": {"method": {"name": "DD-RSH-CAM supercell at one k-point, with the atoms relaxed from where r²SCAN left them after a search in PBEsol, and corrected for its size, with r²SCAN's changes of energy in a larger supercell of 168 atoms", "program": "Our DFT code, after the semilocal runs in VASP 6.6.1, with our own scripts for the search, the relaxations and the size correction", "known_error": "As it's run here, against 16 measured levels of s and p elements on a site (13 in Si or Ge), this method was 0.10 eV off on average, or 10% of the gap (42% at worst), and mostly too high, where guessing mid-gap is 31% off. That passed our mark. It gave no value for 2 more. The tests of the method as it's run here weren't blind: the calculation, and our rules for which values count, were refined after results on those cases had been seen, though nothing was fitted to them."}, "values": {"host_band_gap_eV": 7.26, "stable_charges": [2, 0, -1, -2, -3, -4], "further_charges_may_be_stable": true, "transition_levels": [{"charges": "+2/0", "above_valence_band_eV": 3.78, "below_conduction_band_eV": 3.48}, {"charges": "0/-1", "above_valence_band_eV": 4.42, "below_conduction_band_eV": 2.84}, {"charges": "-1/-2", "above_valence_band_eV": 4.52, "below_conduction_band_eV": 2.74}, {"charges": "-2/-3", "above_valence_band_eV": 6.55, "below_conduction_band_eV": 0.72}, {"charges": "-3/-4", "above_valence_band_eV": 6.74, "below_conduction_band_eV": 0.52}], "capture_of_a_carrier": {"charge_before": -1, "captures": "hole", "zero_phonon_line_eV": 4.42, "relaxation_energy_eV": 1.18, "mean_phonon_energy_meV": 66, "huang_rhys_factor": 17.8, "classical_barrier_to_nonradiative_capture_eV": 2.22, "emission_peak_if_radiative_eV": 3.24, "emission_width_at_300_K_eV": 0.71}}}}, "agreement": "The functionals r²SCAN, HSE06 and DD-RSH-CAM agree that this defect can turn positive (a donor level) or negative (an acceptor level), but not on its charges: in r²SCAN it is stable at a charge of +2, 0, −1, −2 and −3; in HSE06 and DD-RSH-CAM at +2, 0, −1, −2, −3 and −4. A level counts here however deep it is, and needn't dope the crystal. Further charges may be stable in each. Of the levels that can be compared, (−2/−3) differs most: r²SCAN, HSE06 and DD-RSH-CAM put it 96%, 95% and 90% of the way up their gaps, and differ by 6% of the gap. These results aren't independent: the hybrids start from r²SCAN's structures and spins, or from each other's, and try no other charge, and r²SCAN takes HSE06's band edges.", "formation_energy_from_the_elements_in_mid_gap": {"about": "The guest comes from its element at 0 K, and any atom that it replaces returns to its own, so no compound limits their chemical potentials. The Fermi level is in the middle of HSE06's gap, and each method has its own lowest charge there. The elements have r²SCAN's structures and magnetic orders in each method, but for weak moments and moves worth under 0.05 eV, and any change that r²SCAN found in a larger supercell is added in each. Unless it's noted otherwise, the r²SCAN and rev-vdW-DF2 values are VASP's, shifted by our DFT code's difference from it on single points in r²SCAN. The HSE06 value comes from the same code and supercells as its levels, with no dispersion forces. The rev-vdW-DF2 value comes from single points in VASP on r²SCAN's structures and spins, at each charge within 0.5 eV of the lowest in r²SCAN. HSE06's and rev-vdW-DF2's formation energies haven't been checked against measurements.", "r²SCAN": {"program": "VASP, shifted towards our DFT code", "charge": 0, "energy_eV": 7.88}, "HSE06": {"program": "our DFT code", "charge": 0, "energy_eV": 7.61, "by_charge_with_fermi_level_at_valence_band_top_eV": {"+2": 1.65, "0": 7.61, "−1": 11.28, "−2": 15.1, "−3": 20.9, "−4": 26.9}}, "rev-vdW-DF2": {"program": "VASP, shifted towards our DFT code", "charge": 0, "energy_eV": 7.1}, "agreement": {"on_the_sign": "they agree", "spread_eV": 0.78, "spread_as_percent_of_the_mean_size": 10}}, "explaining_quantities": {"about": "These are for the first supercell, and the charges that came out stable, except those whose energy is only an estimate. Each functional relaxes from the last one's structure, and stops once it's predicted to gain under 8 meV more (16 in r²SCAN, after its first step), so distances may be a few hundredths of an Å off its own minimum, or still the last one's. One k-point can split bonds that should be equal, by as much as 6% for a soft centre in a narrow gap, and so a splitting of that size doesn't show a real distortion. A guest's move off its site may be false too. Orbitals are Kohn–Sham ones at the supercell's one k-point, which misses the band edges, and count from that functional's own valence-band top with no correction for the cell's charge, so they aren't transition levels. The nearest atoms needn't all be bonded.", "host_band_edges_on_r²SCAN's_structure_with_the_mean_potentials_aligned": {"r²SCAN": {"valence_band_top_eV": 0.0, "conduction_band_bottom_eV": 5.33}, "HSE06": {"valence_band_top_eV": -0.71, "conduction_band_bottom_eV": 5.42}}, "host_static_permittivity_in_r²SCAN_principal_values": [7.6, 7.8, 7.8], "r²SCAN": {"moments_and_shares": "within VASP's atomic spheres", "nearest_atoms_of_the_replaced_atom_Å": {"Si": [1.72, 1.74, 1.74]}, "by_charge": {"+2": {"nearest_atoms_Å": {"Si": [2.21, 2.3, 2.44], "N": [2.75]}, "guest_off_its_site_Å": 0.53, "largest_move_of_a_host_atom_Å": 0.68, "the_cell's_moment_μB": 0, "highest_filled_orbital": {"eV": -0.23, "percent_on_the_guest": 1}, "lowest_empty_orbital": {"eV": 4.52, "percent_on_the_guest": 22}}, "0": {"nearest_atoms_Å": {"Si": [2.4, 2.45, 2.97], "N": [2.67, 2.7, 2.72, 2.79]}, "guest_off_its_site_Å": 1.9, "largest_move_of_a_host_atom_Å": 0.56, "the_cell's_moment_μB": 0, "highest_filled_orbital": {"eV": 0.78, "percent_on_the_guest": 32}, "lowest_empty_orbital": {"eV": 4.06, "percent_on_the_guest": 13}}, "-1": {"nearest_atoms_Å": {"Si": [2.42, 2.59, 2.83], "N": [2.7, 2.71, 2.72, 2.97, 3.01, 3.01, 3.02]}, "guest_off_its_site_Å": 2.17, "largest_move_of_a_host_atom_Å": 0.34, "the_cell's_moment_μB": 1, "moment_on_the_guest_μB": 0.04, "highest_filled_orbital": {"eV": 2.15, "percent_on_the_guest": 12}, "lowest_empty_orbital": {"eV": 3.51, "percent_on_the_guest": 9}}, "-2": {"nearest_atoms_Å": {"Si": [2.44, 2.71, 2.96, 2.97], "N": [2.69, 2.78, 2.8, 2.83, 2.88, 2.9, 2.96, 2.98]}, "guest_off_its_site_Å": 2.51, "largest_move_of_a_host_atom_Å": 0.53, "the_cell's_moment_μB": 0, "highest_filled_orbital": {"eV": 2.08, "percent_on_the_guest": 9}, "lowest_empty_orbital": {"eV": 4.76, "percent_on_the_guest": 5}}, "-3": {"nearest_atoms_Å": {"Si": [2.53, 2.71, 2.71, 3.12], "N": [2.68, 2.75, 2.75, 2.91, 2.97, 2.98, 3.02, 3.05]}, "guest_off_its_site_Å": 2.35, "largest_move_of_a_host_atom_Å": 0.38, "the_cell's_moment_μB": 1, "moment_on_the_guest_μB": 0.03, "highest_filled_orbital": {"eV": 3.47, "percent_on_the_guest": 8}, "lowest_empty_orbital": {"eV": 4.79, "percent_on_the_guest": 5}}}}, "HSE06": {"moments_and_shares": "Hirshfeld's and Voronoi's, in our DFT code", "nearest_atoms_of_the_replaced_atom_Å": {"Si": [1.72, 1.74, 1.74]}, "by_charge": {"+2": {"nearest_atoms_Å": {"Si": [2.23, 2.3, 2.45], "N": [2.74]}, "guest_off_its_site_Å": 0.54, "largest_move_of_a_host_atom_Å": 0.68, "the_cell's_moment_μB": 0, "highest_filled_orbital": {"eV": -0.24, "percent_on_the_guest": 1}, "lowest_empty_orbital": {"eV": 5.39, "percent_on_the_guest": 13}}, "0": {"nearest_atoms_Å": {"Si": [2.39, 2.44, 2.95], "N": [2.68, 2.69, 2.72, 2.78]}, "guest_off_its_site_Å": 1.9, "largest_move_of_a_host_atom_Å": 0.56, "the_cell's_moment_μB": 0, "highest_filled_orbital": {"eV": 0.88, "percent_on_the_guest": 23}, "lowest_empty_orbital": {"eV": 4.87, "percent_on_the_guest": 10}}, "-1": {"nearest_atoms_Å": {"Si": [2.41, 2.58, 2.82], "N": [2.7, 2.71, 2.72, 2.97, 2.99]}, "guest_off_its_site_Å": 2.15, "largest_move_of_a_host_atom_Å": 0.34, "the_cell's_moment_μB": 1, "moment_on_the_guest_μB": 0.09, "highest_filled_orbital": {"eV": 2.5, "percent_on_the_guest": 9}, "lowest_empty_orbital": {"eV": 4.22, "percent_on_the_guest": 8}}, "-2": {"nearest_atoms_Å": {"Si": [2.43, 2.71, 2.96, 2.97], "N": [2.68, 2.79, 2.8, 2.83, 2.89, 2.9, 2.96, 2.97]}, "guest_off_its_site_Å": 2.51, "largest_move_of_a_host_atom_Å": 0.53, "the_cell's_moment_μB": 0, "highest_filled_orbital": {"eV": 2.3, "percent_on_the_guest": 6}, "lowest_empty_orbital": {"eV": 5.64, "percent_on_the_guest": 4}}, "-3": {"nearest_atoms_Å": {"Si": [2.51, 2.7, 2.71, 3.12], "N": [2.7, 2.74, 2.75, 2.91, 2.98, 2.99, 3.01, 3.06]}, "guest_off_its_site_Å": 2.35, "largest_move_of_a_host_atom_Å": 0.39, "the_cell's_moment_μB": 1, "moment_on_the_guest_μB": 0.06, "highest_filled_orbital": {"eV": 3.8, "percent_on_the_guest": 6}, "lowest_empty_orbital": {"eV": 5.45, "percent_on_the_guest": 5}}, "-4": {"nearest_atoms_Å": {"Si": [2.53, 2.69, 2.73, 3.03], "N": [2.66, 2.76, 2.83, 2.87, 2.95, 2.95, 3.04, 3.04]}, "guest_off_its_site_Å": 2.43, "largest_move_of_a_host_atom_Å": 0.37, "the_cell's_moment_μB": 0, "highest_filled_orbital": {"eV": 3.71, "percent_on_the_guest": 6}, "lowest_empty_orbital": {"eV": 5.96, "percent_on_the_guest": 8}}}}, "DD-RSH-CAM": {"moments_and_shares": "Hirshfeld's and Voronoi's, in our DFT code", "nearest_atoms_of_the_replaced_atom_Å": {"Si": [1.72, 1.74, 1.74]}, "by_charge": {"+2": {"nearest_atoms_Å": {"Si": [2.23, 2.3, 2.45], "N": [2.76]}, "guest_off_its_site_Å": 0.53, "largest_move_of_a_host_atom_Å": 0.69, "the_cell's_moment_μB": 0, "highest_filled_orbital": {"eV": -0.24, "percent_on_the_guest": 1}, "lowest_empty_orbital": {"eV": 6.51, "percent_on_the_guest": 13}}, "0": {"nearest_atoms_Å": {"Si": [2.39, 2.44, 2.94], "N": [2.67, 2.69, 2.72, 2.78]}, "guest_off_its_site_Å": 1.88, "largest_move_of_a_host_atom_Å": 0.57, "the_cell's_moment_μB": 0, "highest_filled_orbital": {"eV": 1.16, "percent_on_the_guest": 22}, "lowest_empty_orbital": {"eV": 5.99, "percent_on_the_guest": 10}}, "-1": {"nearest_atoms_Å": {"Si": [2.41, 2.6, 2.83], "N": [2.7, 2.7, 2.72, 2.96, 3.0]}, "guest_off_its_site_Å": 2.16, "largest_move_of_a_host_atom_Å": 0.34, "the_cell's_moment_μB": 1, "moment_on_the_guest_μB": 0.09, "highest_filled_orbital": {"eV": 2.78, "percent_on_the_guest": 9}, "lowest_empty_orbital": {"eV": 5.38, "percent_on_the_guest": 7}}, "-2": {"nearest_atoms_Å": {"Si": [2.44, 2.72, 2.96, 2.97], "N": [2.69, 2.77, 2.8, 2.84, 2.89, 2.9, 2.96, 2.98]}, "guest_off_its_site_Å": 2.51, "largest_move_of_a_host_atom_Å": 0.51, "the_cell's_moment_μB": 0, "highest_filled_orbital": {"eV": 2.53, "percent_on_the_guest": 6}, "lowest_empty_orbital": {"eV": 6.72, "percent_on_the_guest": 4}}, "-3": {"nearest_atoms_Å": {"Si": [2.52, 2.71, 2.74, 3.11], "N": [2.7, 2.75, 2.75, 2.91, 2.98, 2.98, 3.01, 3.05]}, "guest_off_its_site_Å": 2.37, "largest_move_of_a_host_atom_Å": 0.36, "the_cell's_moment_μB": 1, "moment_on_the_guest_μB": 0.06, "highest_filled_orbital": {"eV": 4.08, "percent_on_the_guest": 6}, "lowest_empty_orbital": {"eV": 6.59, "percent_on_the_guest": 5}}, "-4": {"nearest_atoms_Å": {"Si": [2.54, 2.69, 2.74, 3.02], "N": [2.69, 2.75, 2.82, 2.88, 2.93, 2.95, 3.04, 3.04]}, "guest_off_its_site_Å": 2.45, "largest_move_of_a_host_atom_Å": 0.36, "the_cell's_moment_μB": 0, "highest_filled_orbital": {"eV": 4.02, "percent_on_the_guest": 5}, "lowest_empty_orbital": {"eV": 7.06, "percent_on_the_guest": 7}}}}}, "structure": {"host": {"relaxed_in": "r²SCAN", "relaxed_by": "our DFT code", "cell": {"a": 7.753, "c": 5.62}, "sites": [["Si", "6c", 0.082, 0.5124, 0], ["Si", "6c", 0.0863, 0.8328, 0.2922], ["N", "2a", 0, 0, 0.2929], ["N", "2b", "1/3", "2/3", 0.9444], ["N", "6c", 0.0034, 0.6852, 0.0387], ["N", "6c", 0.0456, 0.3902, 0.2727]], "starting_structure": "a calculated one from the Materials Project"}, "defect_in_r²SCAN": {"supercell_vectors_Å": [[3.876, -6.714, 5.62], [-7.753, 0.0, 5.62], [-3.876, -6.714, -5.62]], "the_16_nearest_atoms_from_the_guest_by_charge_Å": {"+2": [["Si", -0.84, 0.95, -1.82], ["Si", 0.41, 1.59, 1.62], ["Si", 2.13, -1.12, -0.37], ["N", 1.82, -1.61, 1.28], ["N", -2.24, -0.01, -1.71], ["N", 0.31, 0.42, 2.82], ["N", 1.36, -1.94, -1.66], ["Si", 0.65, -1.29, 2.54], ["N", -2.67, 0.23, 1.2], ["N", 0.28, 0.41, -2.95], ["N", 2.96, 0.33, -0.63], ["N", -0.96, 2.56, 1.35], ["N", -0.93, -1.9, 2.19], ["N", -0.97, 2.59, -1.49], ["N", 1.91, 2.25, 1.23], ["Si", -3.3, -0.32, -0.35]], "0": [["Si", 2.39, 0.16, -0.12], ["Si", -0.16, 2.18, -1.09], ["N", 2.05, -0.72, -1.56], ["N", -1.79, 1.45, -1.41], ["N", -0.51, -0.62, 2.6], ["N", 2.3, -0.31, 1.56], ["Si", 1.08, 0.04, 2.76], ["Si", -2.85, 1.02, -0.1], ["N", 0.96, -2.9, 0.11], ["Si", 1.13, 0.01, -2.86], ["N", -2.22, 1.56, 1.46], ["N", 0.77, 1.71, -2.55], ["N", -0.48, -0.6, -3.1], ["Si", 0.74, 2.79, 1.42], ["N", -3.18, -0.69, 0.12], ["Si", 1.79, -2.41, -1.32]], "-1": [["Si", 2.32, 0.69, -0.03], ["Si", 0.01, 2.33, -1.12], ["N", -0.24, -0.47, 2.65], ["N", 2.26, -0.43, -1.44], ["N", -1.6, 1.63, -1.47], ["Si", -2.58, 1.16, -0.11], ["N", 2.55, -0.12, 1.52], ["N", -1.99, 1.71, 1.47], ["N", -2.96, -0.55, 0.1], ["N", 1.23, -2.75, 0.09], ["Si", 1.36, 0.19, 2.75], ["N", -1.29, -2.45, -1.39], ["Si", 1.39, 0.19, -2.82], ["N", -0.22, -0.43, -3.12], ["Si", -1.59, 0.59, 2.76], ["Si", 2.07, -2.14, -1.28]], "-2": [["Si", 2.04, 1.32, -0.14], ["N", -0.05, -0.14, 2.69], ["Si", -2.29, 1.41, -0.25], ["N", 2.3, -0.04, -1.56], ["N", -1.3, 1.88, -1.61], ["N", -2.82, -0.27, -0.07], ["N", 1.43, -2.5, -0.07], ["N", -1.13, -2.19, -1.53], ["Si", 0.39, 2.53, -1.48], ["N", 2.62, 0.25, 1.36], ["Si", -0.25, -2.95, -0.23], ["N", -1.76, 1.98, 1.35], ["Si", -1.42, 0.89, 2.67], ["Si", 1.56, 0.49, 2.7], ["Si", 2.24, -1.75, -1.41], ["N", -1.05, -2.69, 1.33]], "-3": [["Si", 2.32, 1.0, 0.03], ["N", -0.1, -0.32, 2.66], ["Si", -2.39, 1.27, -0.13], ["Si", 0.22, 2.47, -1.1], ["N", 2.33, -0.26, -1.44], ["N", -1.45, 1.79, -1.51], ["N", -2.88, -0.43, 0.06], ["N", 1.36, -2.64, 0.06], ["N", -1.18, -2.34, -1.43], ["N", -1.88, 1.84, 1.47], ["N", 2.66, -0.02, 1.5], ["Si", -0.31, -3.1, -0.13], ["Si", 1.51, 0.35, 2.74], ["N", -0.1, -0.31, -3.17], ["Si", -1.46, 0.74, 2.75], ["Si", 2.18, -1.96, -1.31]]}}}, "notes": {"on all the methods": ["Charges from +2 to −4 were calculated, in a supercell of 84 atoms whose images lie 9.6 Å apart. There, at one mean-value k-point, away from Γ, VASP relaxed 161 defect structures with PBEsol, and then, with r²SCAN, the best at each charge that the defect held. A relaxation stops, often at its first step in the second functional, once it is predicted to gain under 4 meV more in the first or 8 meV in the second (16 after its first step), and that gain is counted. One that runs out of steps may have up to 50 meV left. The size correction (after Kumagai and Oba) uses a static permittivity of 7.6 to 7.8 by axis. Of the structures in PBEsol, 64 began from random distortions on the reported site, at charges of +2, 0, −1, −2, −3 and −4. Where PBEsol left other forms near the best there, the lowest few were relaxed in r²SCAN too. Last, one in PBEsol began from the best structure of a nearby charge. That stage, with its finds carried to nearby charges, lowered the first supercell's own state by 0.21 eV at −2. Since the first supercell's size can decide between close structures, one more of them, at a charge of −3, was relaxed in r²SCAN in a larger one too. No clearly lower state came of that. Each of three sites of N had its own search through the charges. The numbers here are for the site N3, on which the defect costs least in r²SCAN, to within 0.05 eV, at a charge of 0. Of the four sites that N has, only three were calculated.", "The levels on the other sites are only for information, and are from r²SCAN's energies in the first supercell, counted from HSE06's valence-band top. On N4 it costs 0.09 eV less in mid-gap, and has (+2/−1) at 3.26 eV; (−1/−2) at 4.26 eV; (−2/−3) at 5.23 eV; (−3/−4) at 6.02 eV. On N1 it costs 1.40 eV more in mid-gap, and has (+2/0) at 3.45 eV; (0/−1) at 4.66 eV; (−1/−3) at 5.71 eV; (−3/−4) at 5.89 eV.", "At a charge of −1, −2 and −3 it has moved so far that it is really an interstitial beside a vacancy.", "Only the nearest neighbours are listed, so longer bonds may be left out.", "An element's sites are numbered in the order in which the structure lists them.", "Every value leaves out spin–orbit coupling, which in r²SCAN hardly changes the host's gap.", "The host was relaxed with its symmetry kept. On a coarser k-mesh that both codes took, VASP's gap with the supercell's PAW files differs from our DFT code's in HSE06 by +0.006 eV (+0.1%), and in DD-RSH-CAM by +0.043 eV (+0.6%). The conduction-band bottom is set by our DFT code's gap, so depths below it from VASP's cells would change by as much against VASP's own.", "DD-RSH-CAM's share of exact exchange comes from the electronic permittivity in r²SCAN, and wasn't made self-consistent. Fitted to the screening in the random-phase approximation on r²SCAN's bands, its inverse range is 1.46 Å⁻¹.", "The search can still miss a lower structure. In 91 settled defects of a random sample, twelve further random starting structures at each charge that they held lowered the least energy at some Fermi level by over 0.1 eV in 11, in r²SCAN's first supercell. The median of those falls was 0.4 eV (17% of the gap), and the largest 1.9 eV. Counting unstable charges too, 27 of 424 states fell by over 0.1 eV. This record's values include no such further random structures.", "At a charge of −2, the stage with random starts replaced the search's earlier state, for a gain of under 0.5 eV. That earlier state didn't go on to any larger supercell or hybrid, where it could be the lower. ", "To scale any error here, 0.1 eV is 1.6% of this crystal's gap in HSE06. The tests and other runs of ours that the methods' notes cite mostly used earlier builds of the programs."], "on r²SCAN": ["Aligned by the mean electrostatic potential, HSE06's valence-band top lies 0.71 eV below r²SCAN's, and its conduction-band bottom 0.09 eV above r²SCAN's, whose gap is 5.33 eV with the supercell's settings. Unless it is said below, a deep level stays put while those edges move, so its depth changes by that edge's shift.", "With r²SCAN, VASP also relaxed the states that are stable or nearly so in a larger supercell, of 168 atoms whose images lie 13.4 Å apart, and corrected them likewise. That changed their energies by −0.06 eV at +2, −0.02 eV at +1, −0.01 eV at 0, −0.02 eV at −1, +0.02 eV at −2, −0.09 eV at −3 and −0.11 eV at −4. The results include those changes, while the structures and the relaxation that follows a capture are the first cell's. Any other charge takes the change of the nearest one that was repeated. Counting from the valence-band top, the first cell alone gave (+2/0) at 2.99 eV; (0/−1) at 3.64 eV; (−1/−2) at 3.95 eV; (−2/−3) at 5.97 eV. A still larger cell might move (−2/−3) by up to as much again, either way.", "The level (+2/0) takes more than one electron at once (negative U), and there the charge +1 lies 0.53 eV higher.", "At a charge of +2, it has 3 Si at 2.21 to 2.44 Å, where N had 3 Si at 1.73 Å, and lies 0.5 Å off the site. At a charge of 0, it has 2 Si at 2.40 to 2.45 Å and 4 N at 2.67 to 2.79 Å, where N had 3 Si at 1.73 Å and 2 N at 2.80 to 2.88 Å (of which 1 Si is now 3.22 Å away), and lies 1.9 Å off the site. At a charge of −1, with one unpaired electron and 57% of the atoms' spin on two Si, it has 3 Si at 2.42 to 2.83 Å and 3 N at 2.71 Å, where N had 3 Si at 1.73 Å and 2 N at 2.88 Å (of which 1 Si is now 3.31 Å away), and lies 2.2 Å off the site. At a charge of −2, it has 4 Si at 2.44 to 2.97 Å and 7 N at 2.69 to 2.96 Å, where N had 3 Si at 1.73 Å and 3 N at 2.80 to 2.89 Å (of which 1 Si is now 3.66 Å away), and lies 2.5 Å off the site. At a charge of −3, with one unpaired electron and 43% of the atoms' spin on two Si, it has 3 Si at 2.53 to 2.71 Å and 8 N at 2.68 to 3.05 Å, where N had 3 Si at 1.73 Å and 3 N at 2.80 to 2.89 Å (of which 1 Si is now 3.26 Å away), and lies 2.3 Å off the site.", "At a charge of −1 the defect can capture a hole from the valence-band top, which frees 3.63 eV. The atoms then move, by 4.4 amu^½ Å in mass-weighted distance, and give 1.01 eV to phonons, so the emission peaks at 2.62 eV. Of that relaxation, 0.23 eV is the correction for the cell's size, mostly for the ions' polarisation beyond it. The motion and its forces are only those within the cell. By the forces that set off that motion, the phonons' mean energy is 68 meV. That makes the band 0.62 eV wide at half its height in the cold, and 0.66 eV at 300 K. The two states' parabolas cross 1.7 eV up, which is the classical barrier to capture without light. Any error in HSE06's gap passes into these energies. Stiff modes rule the phonons' mean energy, and far softer ones the atoms' motion, so that Huang–Rhys factor can't be trusted. The hole is taken from its band's edge, though by this method it first traps itself in this crystal, by perhaps 0.29 eV, which would lower the zero-phonon line by as much. In our tests of an earlier version of this method in GaN, emission peaks were 0.15 to 0.9 eV too low, or 4 to 26% of its gap.", "That near the conduction-band bottom, and at so high a charge, (−2/−3) may not lie in the gap at all, given the error of the correction for the cell's size.", "Br₂ and N₂ are taken as no richer than at 1000 K and 1 bar, and all else is at 0 K.", "The supercell's shape and volume were held, and the strain around this Br reaches its images, so the formation energies may be too high or too low.", "The size correction reaches 3.1 eV in the first supercell, so the energy at a charge of −3 and −4 is less sure. By this method, the last electron at a charge of −3 is bound hardly more deeply, if at all, than one that traps itself in the perfect crystal, which gains 0.35 eV with its self-interaction avoided. So it may belong or pass to the host, and that charge may not be stable. HSE06 often makes so wide a gap too narrow, by a few tenths of an eV or, in the widest, by over 2 eV, so levels may lie further from one edge or both than is given, and one just inside the true gap may be missed. The edges' error also passes into the formation energies of charged states, and of those with a shallow or localised carrier.", "The search was cut short on the side of more negative charges, so one that isn't counted may be stable near the conduction band.", "The chemical potentials rest on energies at 0 K in r²SCAN, by our DFT code, of the elements, the host and any competing phases, each relaxed within its symmetry and searched for lower magnetic states in small cells. Those phases were picked from lists of known and predicted crystals by earlier calculations and learned potentials' estimates, so one may have been missed. Unmeasured cells that seem to be only the host with a little of the guest weren't counted.", "The potentials depend on a compound that is made of molecules, and is counted as a solid at 0 K. If it's a gas in a real growth, the defect's cost could differ by an eV or more."], "on HSE06": ["Our DFT code then relaxed the perfect cell and seven of the defect's structures in HSE06, on the same lattice. The perfect cell's atoms moved by up to 0.01 Å, which gained 0.01 eV, and the defect's structures were given the same moves beforehand. The valence-band top and the gap of 6.13 eV are HSE06's by our DFT code for the crystal's own cell, whose atoms were relaxed likewise, but on a k-mesh and with its symmetry kept. That hardly changed the gap.", "At each structure's end our DFT code searched for a lower electronic state, with the net spin free. The atoms were held in that search, so it can miss a state that is lower only once they have moved. For the states that count it found none more than 0.03 eV lower.", "With r²SCAN, VASP also relaxed the states that are stable or nearly so in a larger supercell, of 168 atoms whose images lie 13.4 Å apart, and corrected them likewise. That changed their energies by −0.06 eV at +2, −0.02 eV at +1, −0.01 eV at 0, −0.02 eV at −1, +0.02 eV at −2, −0.09 eV at −3 and −0.11 eV at −4. HSE06 wasn't run in that cell, and its energies at those charges are given the same changes. A still larger cell might move a level by up to as much again, either way. Any other charge takes the change of the nearest one that was repeated.", "As the Fermi level rises through the gap, the defect's charge goes from +2 to 0, then −1, then −2, then −3, then −4. (+2/0) lies 2.98 eV above the valence-band top and 3.15 eV below the conduction-band bottom. It takes more than one electron at once (negative U), and there the charge +1 lies 0.60 eV higher. (0/−1) lies 3.67 eV above the valence-band top and 2.46 eV below the conduction-band bottom. (−1/−2) lies 3.82 eV above the valence-band top and 2.31 eV below the conduction-band bottom. (−2/−3) lies 5.80 eV above the valence-band top and 0.34 eV below the conduction-band bottom. (−3/−4) lies 6.00 eV above the valence-band top and 0.13 eV below the conduction-band bottom.", "Counting from the valence-band top, the study from r²SCAN's energies, in the same gap, has (+2/0) at 3.02 eV; (0/−1) at 3.63 eV; (−1/−2) at 3.99 eV; (−2/−3) at 5.85 eV.", "At a charge of +2, it has 3 Si at 2.23 to 2.45 Å, where N had 3 Si at 1.73 Å, and lies 0.5 Å off the site. At a charge of 0, it has 2 Si at 2.39 to 2.44 Å and 4 N at 2.68 to 2.78 Å, where N had 3 Si at 1.73 Å and 2 N at 2.80 to 2.88 Å (of which 1 Si is now 3.19 Å away), and lies 1.9 Å off the site. At a charge of −1, with one unpaired electron and 56% of the atoms' spin on three Si, it has 3 Si at 2.41 to 2.82 Å and 3 N at 2.71 Å, where N had 3 Si at 1.73 Å and 2 N at 2.88 Å (of which 1 Si is now 3.28 Å away), and lies 2.2 Å off the site. At a charge of −2, it has 4 Si at 2.43 to 2.97 Å and 7 N at 2.68 to 2.96 Å, where N had 3 Si at 1.73 Å and 3 N at 2.80 to 2.89 Å (of which 1 Si is now 3.66 Å away), and lies 2.5 Å off the site. At a charge of −3, with one unpaired electron and 53% of the atoms' spin on three Si, it has 3 Si at 2.51 to 2.71 Å and 8 N at 2.70 to 3.06 Å, where N had 3 Si at 1.73 Å and 3 N at 2.80 to 2.89 Å (of which 1 Si is now 3.25 Å away), and lies 2.3 Å off the site.", "The defect's own relaxation in HSE06 gained 0.01 eV at +2, 0.01 eV at +1, 0.02 eV at 0, 0.00 eV at −1, 0.00 eV at −2, 0.02 eV at −3 and 0.01 eV at −4.", "At a charge of −1 the defect can capture a hole from the valence-band top, which frees 3.67 eV. The atoms then move, by 4.4 amu^½ Å in mass-weighted distance, and give 1.12 eV to phonons, so the emission peaks at 2.55 eV. Of that relaxation, 0.23 eV is the correction for the cell's size, mostly for the ions' polarisation beyond it. The motion and its forces are only those within the cell. By the forces that set off that motion, the phonons' mean energy is 65 meV, and so the Huang–Rhys factor is 17. That makes the band 0.63 eV wide at half its height in the cold, and 0.69 eV at 300 K. The two states' parabolas cross 1.5 eV up, which is the classical barrier to capture without light. Any error in HSE06's gap passes into these energies. Stiff modes rule the phonons' mean energy, so the Huang–Rhys factor is a lower bound. This hybrid's light, as it's calculated here, wasn't checked against measurement.", "That near the conduction-band bottom, and at so high a charge, (−3/−4) may not lie in the gap at all, given the error of the correction for the cell's size. The search stops at a charge of −4, though the defect may have room for more electrons. So a level may be missing where the Fermi level is high.", "The charges −1 and −3 are stable by 0.10 eV at most, which is within this method's error, so they may not all be stable. In the study in r²SCAN, the last electron at a charge of −3 and −4 is bound hardly more deeply, if at all, than one that traps itself in the perfect crystal, which gains 0.35 eV with its self-interaction avoided. So it may belong or pass to the host, and those charges may not be stable. HSE06 often makes so wide a gap too narrow, by a few tenths of an eV or, in the widest, by over 2 eV, so levels may lie further from one edge or both than is given, and one just inside the true gap may be missed."], "on DD-RSH-CAM": ["Our DFT code then relaxed the perfect cell and seven of the defect's structures in DD-RSH-CAM, on the same lattice. The perfect cell's atoms moved by up to 0.02 Å, which gained 0.04 eV, and the defect's structures were given the same moves beforehand. The valence-band top and the gap of 7.26 eV are DD-RSH-CAM's by our DFT code for the crystal's own cell, whose atoms were relaxed likewise, but on a k-mesh and with its symmetry kept. That widened the gap by 0.02 eV. DD-RSH-CAM's share of exact exchange falls from 100% at short range to 25% at long range, which is the inverse of the crystal's electronic permittivity, and is half way between at 0.3 Å.", "At each structure's end our DFT code searched for a lower electronic state, with the net spin free. The atoms were held in that search, so it can miss a state that is lower only once they have moved. For the states that count it found none more than 0.03 eV lower.", "With r²SCAN, VASP also relaxed the states that are stable or nearly so in a larger supercell, of 168 atoms whose images lie 13.4 Å apart, and corrected them likewise. That changed their energies by −0.06 eV at +2, −0.02 eV at +1, −0.01 eV at 0, −0.02 eV at −1, +0.02 eV at −2, −0.09 eV at −3 and −0.11 eV at −4. DD-RSH-CAM wasn't run in that cell, and its energies at those charges are given the same changes. A still larger cell might move a level by up to as much again, either way. Any other charge takes the change of the nearest one that was repeated.", "As the Fermi level rises through the gap, the defect's charge goes from +2 to 0, then −1, then −2, then −3, then −4. (+2/0) lies 3.78 eV above the valence-band top and 3.48 eV below the conduction-band bottom. It takes more than one electron at once (negative U), and there the charge +1 lies 0.54 eV higher. (0/−1) lies 4.42 eV above the valence-band top and 2.84 eV below the conduction-band bottom. (−1/−2) lies 4.52 eV above the valence-band top and 2.74 eV below the conduction-band bottom. (−2/−3) lies 6.55 eV above the valence-band top and 0.72 eV below the conduction-band bottom. (−3/−4) lies 6.74 eV above the valence-band top and 0.52 eV below the conduction-band bottom.", "Counting from the valence-band top, the study from r²SCAN's energies, in HSE06's gap of 6.1 eV, has (+2/0) at 3.02 eV; (0/−1) at 3.63 eV; (−1/−2) at 3.99 eV; (−2/−3) at 5.85 eV. That puts (+2/0) 3.12 eV, (0/−1) 2.50 eV, (−1/−2) 2.14 eV and (−2/−3) 0.28 eV below HSE06's conduction-band bottom.", "At a charge of +2, it has 3 Si at 2.23 to 2.45 Å, where N had 3 Si at 1.73 Å, and lies 0.5 Å off the site. At a charge of 0, it has 2 Si at 2.39 to 2.44 Å and 4 N at 2.67 to 2.78 Å, where N had 3 Si at 1.73 Å and 2 N at 2.80 to 2.88 Å (of which 1 Si is now 3.18 Å away), and lies 1.9 Å off the site. At a charge of −1, with one unpaired electron and 47% of the atoms' spin on two Si, it has 3 Si at 2.41 to 2.83 Å and 3 N at 2.70 Å, where N had 3 Si at 1.73 Å and 2 N at 2.89 Å (of which 1 Si is now 3.30 Å away), and lies 2.2 Å off the site. At a charge of −2, it has 4 Si at 2.44 to 2.97 Å and 7 N at 2.69 to 2.96 Å, where N had 3 Si at 1.73 Å and 3 N at 2.80 to 2.89 Å (of which 1 Si is now 3.66 Å away), and lies 2.5 Å off the site. At a charge of −3, with one unpaired electron and 54% of the atoms' spin on three Si, it has 3 Si at 2.52 to 2.74 Å and 8 N at 2.70 to 3.05 Å, where N had 3 Si at 1.73 Å and 3 N at 2.80 to 2.89 Å (of which 1 Si is now 3.28 Å away), and lies 2.4 Å off the site.", "The defect's own relaxation in DD-RSH-CAM gained 0.02 eV at +2, 0.02 eV at +1, 0.02 eV at 0, 0.02 eV at −1, 0.02 eV at −2, 0.02 eV at −3 and 0.03 eV at −4.", "At a charge of −1 the defect can capture a hole from the valence-band top, which frees 4.42 eV. The atoms then move, by 4.5 amu^½ Å in mass-weighted distance, and give 1.18 eV to phonons, so the emission peaks at 3.24 eV. Of that relaxation, 0.23 eV is the correction for the cell's size, mostly for the ions' polarisation beyond it. The motion and its forces are only those within the cell. By the forces that set off that motion, the phonons' mean energy is 66 meV, and so the Huang–Rhys factor is 18. That makes the band 0.66 eV wide at half its height in the cold, and 0.71 eV at 300 K. The two states' parabolas cross 2.2 eV up, which is the classical barrier to capture without light. Any error in DD-RSH-CAM's gap passes into these energies. Stiff modes rule the phonons' mean energy, so the Huang–Rhys factor is a lower bound. This hybrid's light, as it's calculated here, wasn't checked against measurement.", "The search stops at a charge of −4, though the defect may have room for more electrons. So a level may be missing where the Fermi level is high.", "The charges −1 and −3 are stable by 0.10 eV at most, which is within this method's error, so they may not all be stable. In the study in r²SCAN, the last electron at a charge of −3 and −4 is bound hardly more deeply, if at all, than one that traps itself in the perfect crystal, which gains 0.35 eV with its self-interaction avoided. So it may belong or pass to the host, and those charges may not be stable."]}, "run_times": ["HSE06 single point, with a search for lower states, in our DFT code, 2 runs (84 atoms): 123 to 182 s each on 8 vCPUs (AMD EPYC, Intel Xeon).", "HSE06 relaxation, with a search for lower states, in our DFT code, 8 runs (84 atoms): 106 to 1,518 s each on 8 vCPUs (AMD EPYC, Intel Xeon).", "HSE06 band edges of the host in our DFT code (28 atoms): 16 s on 16 vCPUs (AMD EPYC).", "HSE06 relaxation of the host's own cell in our DFT code (28 atoms): 45 s on 8 vCPUs (AMD EPYC).", "HSE06 band edges of the host in our DFT code (28 atoms): 135 s on 8 vCPUs (Intel Xeon).", "DD-RSH-CAM single point, with a search for lower states, in our DFT code, 2 runs (84 atoms): 152 to 237 s each on 8 vCPUs (AMD EPYC).", "DD-RSH-CAM relaxation, with a search for lower states, in our DFT code, 8 runs (84 atoms): 117 to 1,809 s each on 8 vCPUs (AMD EPYC, Intel Xeon).", "DD-RSH-CAM band edges of the host in our DFT code (28 atoms): 34 s on 16 vCPUs (AMD EPYC).", "DD-RSH-CAM relaxation of the host's own cell in our DFT code (28 atoms): 90 s on 8 vCPUs (AMD EPYC).", "DD-RSH-CAM band edges of the host in our DFT code (28 atoms): 92 s on 8 vCPUs (AMD EPYC).", "HSE06 single point of a reference in our DFT code, 2 runs (2 to 4 atoms): 8 to 24 s each on 8 vCPUs (AMD EPYC).", "r²SCAN single point, with a search for lower states, in our DFT code, 6 runs (84 atoms): 33 to 89 s each on 8 vCPUs (AMD EPYC, Intel Xeon).", "r²SCAN single point of a reference in our DFT code, 2 runs (2 to 4 atoms): 3 to 4 s each on 8 vCPUs (AMD EPYC).", "G₀W₀ of the host in our DFT code (28 atoms): 11 s on 16 vCPUs (AMD EPYC).", "G₀W₀ of a doped supercell in our DFT code, 3 runs (84 atoms): 45 to 48 s each on 16 vCPUs (AMD EPYC)."]}